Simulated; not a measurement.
{"formula": "C12H11N3O7", "space_group": "P-1", "property": "relaxed structure and formation energy", "method": {"name": "r²SCAN+rVV10", "program": "dft", "known_error": "On molecular and organic crystals with hydrogen in our tests, none with a Hubbard U, it put 14 formation energies 0.1 eV per atom below their measured enthalpies, and made volumes 5% too small, on average. Its competing phases and elements may have used any of our builds. Put on one zero, their energies agreed within 0.13 meV per atom in nine of ten, but about one magnetic run in fifty ended in another state."}, "notes": ["The hull is built from a list of measured and predicted phases of these elements, in the same method. Most of those were relaxed by a learned potential and then loosely by DFT, which in a few left the potential's cell as it was.", "The formation energy leaves out zero-point energy, which matters with so much hydrogen.", "The cohesive energy is relative to free atoms, and not to free molecules.", "An organic compound can lie far above the hull and still keep, since its bonds change only over high barriers.", "The groups are judged by their atoms' distances, and leave out bonds to metals.", "A label such as C1 counts that element's sites, in the structure's order.", "The formation energy is relative to graphite, H₂ molecules, O₂ molecules and N₂ molecules.", "Our list of phases has no other structure of this formula, so none was compared.", "In a crystal of molecules, the gap in r²SCAN+rVV10 was typically 35 to 45% narrower than by G₀W₀ in our tests."], "structure": {"cell": {"a": 6.632, "b": 7.438, "c": 14.139, "alpha": 88.52, "beta": 92.47, "gamma": 64.52}, "sites": [["C", "2i", 0.0348, 0.2505, 0.4985], ["C", "2i", 0.0998, 0.1554, 0.1165], ["C", "2i", 0.1355, 0.9991, 0.1844], ["C", "2i", 0.1738, 0.1192, 0.0259], ["C", "2i", 0.1939, 0.2523, 0.4396], ["C", "2i", 0.2463, 0.2648, 0.6335], ["C", "2i", 0.255, 0.802, 0.1557], ["C", "2i", 0.2939, 0.9238, 0.0024], ["C", "2i", 0.3352, 0.7643, 0.0669], ["C", "2i", 0.3855, 0.2618, 0.4794], ["C", "2i", 0.4107, 0.2661, 0.5781], ["C", "2i", 0.482, 0.7224, 0.6726], ["H", "2i", 0.069, 0.9045, 0.305], ["H", "2i", 0.1199, 0.7534, 0.526], ["H", "2i", 0.1409, 0.242, 0.9755], ["H", "2i", 0.1635, 0.248, 0.3642], ["H", "2i", 0.2491, 0.2732, 0.7097], ["H", "2i", 0.2795, 0.6797, 0.205], ["H", "2i", 0.3376, 0.7086, 0.6989], ["H", "2i", 0.4273, 0.6127, 0.047], ["H", "2i", 0.3632, 0.4069, 0.3047], ["H", "2i", 0.4858, 0.8584, 0.6976], ["H", "2i", 0.4414, 0.7264, 0.3903], ["O", "2i", -0.0153, 0.4109, 0.2197], ["O", "2i", 0.0532, 0.0374, 0.2677], ["O", "2i", 0.1406, 0.5216, 0.9273], ["O", "2i", 0.1048, 0.7289, 0.3531], ["O", "2i", 0.3325, 0.029, 0.8527], ["O", "2i", 0.4506, 0.7334, 0.5707], ["O", "2i", 0.4764, 0.7108, 0.887], ["N", "2i", 0.0274, 0.6379, 0.8619], ["N", "2i", 0.0605, 0.2586, 0.5932], ["N", "2i", 0.3724, 0.8858, 0.908]], "relaxed_in": "r²SCAN+rVV10", "before_relaxation": {"source": "a measured one from the Crystallography Open Database", "space_group": "P-1", "cell": {"a": 6.768, "b": 7.498, "c": 14.486, "alpha": 87.92, "beta": 89.23, "gamma": 65.82}, "sites": [["C", "2i", 0.0313, 0.2473, 0.4975], ["C", "2i", 0.109, 0.1517, 0.1174], ["C", "2i", 0.1427, 0.9998, 0.1834], ["C", "2i", 0.178, 0.1182, 0.0273], ["C", "2i", 0.1945, 0.2488, 0.441], ["C", "2i", 0.2169, 0.2654, 0.6287], ["C", "2i", 0.2529, 0.8081, 0.1526], ["C", "2i", 0.2892, 0.9274, 0.0019], ["C", "2i", 0.3271, 0.7719, 0.0644], ["C", "2i", 0.3745, 0.2599, 0.48], ["C", "2i", 0.3841, 0.2665, 0.5754], ["C", "2i", 0.4693, 0.7264, 0.667], ["H", "2i", 0.084, 0.915, 0.306], ["H", "2i", 0.0899, 0.7603, 0.5284], ["H", "2i", 0.1503, 0.2215, 0.9848], ["H", "2i", 0.1846, 0.2424, 0.3773], ["H", "2i", 0.2233, 0.2708, 0.6925], ["H", "2i", 0.2758, 0.7032, 0.1936], ["H", "2i", 0.3397, 0.7219, 0.6926], ["H", "2i", 0.4025, 0.6439, 0.0461], ["H", "2i", 0.4078, 0.3896, 0.3137], ["H", "2i", 0.4854, 0.8394, 0.6883], ["H", "2i", 0.4952, 0.7282, 0.397], ["O", "2i", 0.0149, 0.4027, 0.2191], ["O", "2i", 0.0687, 0.0367, 0.2683], ["O", "2i", 0.1255, 0.5311, 0.9164], ["O", "2i", 0.1267, 0.7347, 0.3585], ["O", "2i", 0.3263, 0.0281, 0.8528], ["O", "2i", 0.455, 0.7372, 0.5682], ["O", "2i", 0.4683, 0.7195, 0.886], ["N", "2i", 0.0072, 0.6444, 0.8574], ["N", "2i", 0.0427, 0.2565, 0.5889], ["N", "2i", 0.3655, 0.8893, 0.9073]]}}, "values": {"formation_energy_eV_per_atom": -0.192, "energy_above_hull_meV_per_atom": 479, "cohesive_energy_eV_per_atom": 4.81, "band_gap_eV": 2.14, "gap_is_direct": false, "least_direct_gap_eV": 2.16, "density_g_per_cm3": 1.63, "volume_Å3_per_atom": 9.52, "magnetic_order": "none", "covalent_groups_of_non_metals_per_formula_unit": {"C6H7NO2": 1, "C6H4N2O5": 1}, "dimensions_of_bonding": 0, "is_polar": false, "nearest_neighbours_Å": {"H–O": 1.07, "C–H": 1.08, "O–N": 1.23, "C–O": 1.31, "C–C": 1.37}, "neighbours": {"C1 and C6": "1 H at 1.08 Å, 1 N at 1.35 Å and 1 C at 1.37 to 1.38 Å (N–C–C 120 to 121°)", "C2 and C8": "2 C at 1.38 to 1.42 Å and 1 N at 1.44 to 1.45 Å", "C3 and C10": "1 O at 1.31 to 1.34 Å and 2 C at 1.40 to 1.42 Å", "C4, C5, C7, C9 and C11": "1 H at 1.08 Å and 2 C at 1.37 to 1.41 Å (C–C–C 118 to 121°)", "C12": "3 H at 1.09 Å and 1 O at 1.44 Å", "H1": "2 O at 1.07 and 1.38 Å (176° apart)", "H2, H3, H4, H5, H6, H7, H8, H9, H10 and H11": "1 C at 1.08 to 1.09 Å", "O1, O3, O5 and O7": "1 N at 1.23 Å", "O2": "1 H at 1.07 Å and 1 C at 1.31 Å", "O4": "1 N at 1.33 Å and 1 H at 1.38 Å", "O6": "2 C at 1.34 and 1.44 Å (118° apart)", "N1 and N3": "2 O at 1.23 Å (123 to 124° apart) and 1 C at 1.44 to 1.45 Å", "N2": "1 O at 1.33 Å and 2 C at 1.35 Å"}, "lowest_mixture_of_other_formulas": [{"formula": "NH4HCO3", "space_group": "Pccn", "share_of_atoms": 0.606, "formation_energy_eV_per_atom": -0.965, "structure_is_from": "the Materials Project"}, {"formula": "C", "share_of_atoms": 0.273}, {"formula": "C3H3O3N3", "space_group": "C2/c", "share_of_atoms": 0.121, "formation_energy_eV_per_atom": -0.711, "structure_is_from": "the Materials Project"}], "energy_above_that_mixture_meV_per_atom": 479}, "measured": ["Measured at an unlisted temperature: a = 6.768 Å, b = 7.498 Å, c = 14.486 Å, α = 87.92°, β = 89.23° and γ = 65.82° (Moreno-Fuquen et al., Acta Crystallographica E, 2001; COD 2200519). The relaxed volume is 6.2% smaller. In the measured cell, the relaxed fractional coordinates put every atom but H within 0.21 Å of its measured place, and every H within 0.39 Å. A measured place of H is often rough, above all where it was found with X-rays, which hardly see H and put it too near the atom that it is bonded to."], "notes_on_the_results": {"notes": ["DFT reaches this structure both by itself and after a learned potential has taken the relaxation's first steps. No distortion of lower symmetry was looked for, except any that an order of spins or orbitals brings, so the crystal may be unstable against one.", "Its volume ends 6% smaller than in the measured structure from which it began. The calculation leaves out thermal and zero-point expansion.", "The strongest bonds, judged by their lengths, form separate C₁₂H₁₁O₇N₃ groups, and the shortest contact between those is H–H at 2.08 Å. Between atoms other than H it is O–O at 2.94 Å.", "No moments survive from a start with parallel spins.", "The band gap is indirect, from the zone-boundary point k = (0.5, 0.5, −0.5) to the zone-boundary point k = (0.5, 0, −0.5). The least direct gap lies at a point near k = (0.55, 0.38, −0.37). Here k is in the reciprocal axes of the conventional cell."]}, "run_times": {"relaxation_and_ground_state": ["The learned potential PET-MAD, first guess at the structure, which DFT may not use (66 atoms): 54 s on 4 vCPUs (AMD EPYC).", "r²SCAN+rVV10 single point, 2 runs (66 atoms, 18 k-points, spin-polarised): 21 to 30 s each on 16 vCPUs (Intel Xeon).", "r²SCAN+rVV10 relaxation, 4 runs (66 atoms): from 13 s (18 k-points, 2 steps) to 75 s (18 k-points, 16 steps) on 16 vCPUs (Intel Xeon), summing to 3.4 min.", "r²SCAN+rVV10 single point with band energies, 2 runs (66 atoms, 18 k-points): 44 s (bands at 59 k-points) and 58 s (bands at 79 k-points) on 16 vCPUs (Intel Xeon).", "Together these used 99 vCPU-minutes."]}}